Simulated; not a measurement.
{"material": "amorphous La₂Sr₂O₅ on 4H-SiC", "family": "amorphous insulators on GaN and silicon carbide", "design": {"channel": "4H-SiC", "host": "La", "guest": "Sr", "share": 0.5, "nitrogen": 0}, "what": "one periodic stack of amorphous La₂Sr₂O₅ and 4H-SiC(0001), with two interfaces", "formula": "La20Sr20C120H24O62Si120", "method": "Quenched from the melt with the learned potential PET-MAD, and partly relaxed in r²SCAN with the channel's inner planes held. The barriers use this stack's line-up, HSE06 edges for the channel, and dielectric-dependent PBE0 edges for the vibrating glass. The channel is two mirrored halves, whose backs are capped with hydrogen and face each other across a gap.", "check_against_measurements": {"summary": "Barriers for holes were compared with 18 photoemission values from three groups, mostly of simple oxides on GaN. A change of insulator within one group's values was 0.63 eV off, against 1.03 eV for predicting no change, but among the metal oxides alone it was hardly better than predicting no change. Barriers for electrons failed the same check (1.6 eV off, no better than no change), and oxynitrides, the interface's own dipole and the other properties are unchecked.", "properties": {"barrier for holes": {"bar": "missed, with an error in a change of 0.63 eV, where 0.5 was allowed and predicting no change gives 1.03", "least_change_taken_as_resolved": "0.65 eV"}}, "failed": {"barrier for electrons": "an error in a change of 1.63 eV, against a bar of 0.50 and 1.60 for predicting no change"}}, "known_limit": "Against 12 measured cases on GaN and SiC, ten of this method's conduction edges were within about 0.8 eV, as often high as low. MgO's was about 3 eV too low, and that of an oxide of Al and Ti 1.5 eV too high. So a change in the barrier for electrons between insulators was no better than predicting none.", "caveats": ["By our own rule, a cell is partly crystallised if its cations' strongest Bragg peak is over half a perfect crystal's. Glassy ones have 0.15 to 0.4 of it, and some lie between.", "The hybrid's gaps of these glasses can miss those of real films by about 2 eV either way. Silica's is 9.9 eV against a measured 8.9 (Afanas'ev and Stesmans, 2000), and MgO's barriers on GaN are 2.3 eV for holes and 0.1 for electrons, against a measured 1.2 and 2.8 (Supardan and colleagues, 2019)."], "quench_ps": 13.8, "partly_crystallised": false, "strongest_bragg_peak_of_the_cations": 0.362, "barriers_ev": {"electrons": 0.029, "holes": 1.377}, "r2scan_gap_at_one_k_point_ev": 0.739, "largest_force_left_ev_angstrom": 0.081, "structure_from_learned_potential": {"lattice_angstrom": [[9.228, 5.328, 0.0], [-9.228, 5.328, 0.0], [0.0, 0.0, 49.375]], "sites_fractional": [["Si", 0.9985, 0.5018, 0.5462], ["Si", 0.1608, 0.8319, 0.5566], ["Si", 0.005, 0.0023, 0.5562], ["Si", 0.1678, 0.3408, 0.5555], ["Si", 0.3317, 0.6684, 0.5563], ["Si", 0.3344, 0.1672, 0.5467], ["Si", 0.4977, 0.5028, 0.556], ["Si", 0.6682, 0.8349, 0.5581], ["Si", 0.4991, 0.9986, 0.5564], ["Si", 0.6687, 0.332, 0.5563], ["Si", 0.8316, 0.6684, 0.5571], ["Si", 0.8332, 0.1673, 0.5561], ["C", 0.1666, 0.6697, 0.5419], ["C", 0.3306, 0.9972, 0.5425], ["C", 0.1687, 0.1722, 0.5421], ["C", 0.3331, 0.5031, 0.5423], ["C", 0.5003, 0.8336, 0.5433], ["C", 0.5031, 0.3359, 0.5428], ["C", 0.6657, 0.6673, 0.5433], ["C", 0.8359, 0.0015, 0.5435], ["C", 0.6658, 0.1661, 0.5428], ["C", 0.8302, 0.5007, 0.5422], ["C", 0.998, 0.8332, 0.5428], ["C", 0.9991, 0.3336, 0.5416], ["Si", 0.1675, 0.668, 0.5033], ["Si", 0.3327, 0.9986, 0.5036], ["Si", 0.1663, 0.1676, 0.5034], ["Si", 0.334, 0.5014, 0.5043], ["Si", 0.501, 0.8332, 0.505], ["Si", 0.5013, 0.3346, 0.5036], ["Si", 0.6665, 0.6679, 0.5049], ["Si", 0.8327, 0.9991, 0.505], ["Si", 0.6664, 0.1659, 0.5046], ["Si", 0.832, 0.5002, 0.5034], ["Si", 0.9987, 0.8331, 0.5046], ["Si", 0.9998, 0.3325, 0.5032], ["C", 0.1667, 0.5, 0.4914], ["C", 0.3333, 0.8333, 0.4914], ["C", 0.1667, 1.0, 0.4914], ["C", 0.3333, 0.3333, 0.4914], ["C", 0.5, 0.6667, 0.4914], ["C", 0.5, 0.1667, 0.4914], ["C", 0.6667, 0.5, 0.4914], ["C", 0.8333, 0.8333, 0.4914], ["C", 0.6667, 1.0, 0.4914], ["C", 0.8333, 0.3333, 0.4914], ["C", 0.0, 0.6667, 0.4914], ["C", 0.0, 0.1667, 0.4914], ["Si", 0.1667, 0.5, 0.453], ["Si", 0.3333, 0.8333, 0.453], ["Si", 0.1667, 1.0, 0.453], ["Si", 0.3333, 0.3333, 0.453], ["Si", 0.5, 0.6667, 0.453], ["Si", 0.5, 0.1667, 0.453], ["Si", 0.6667, 0.5, 0.453], ["Si", 0.8333, 0.8333, 0.453], ["Si", 0.6667, 1.0, 0.453], ["Si", 0.8333, 0.3333, 0.453], ["Si", 0.0, 0.6667, 0.453], ["Si", 0.0, 0.1667, 0.453], ["C", 0.1667, 0.6667, 0.4403], ["C", 0.3333, 0.0, 0.4403], ["C", 0.1667, 0.1667, 0.4403], ["C", 0.3333, 0.5, 0.4403], ["C", 0.5, 0.8333, 0.4403], ["C", 0.5, 0.3333, 0.4403], ["C", 0.6667, 0.6667, 0.4403], ["C", 0.8333, 0.0, 0.4403], ["C", 0.6667, 0.1667, 0.4403], ["C", 0.8333, 0.5, 0.4403], ["C", 0.0, 0.8333, 0.4403], ["C", 0.0, 0.3333, 0.4403], ["Si", 0.1667, 0.6667, 0.402], ["Si", 0.3333, 0.0, 0.402], ["Si", 0.1667, 0.1667, 0.402], ["Si", 0.3333, 0.5, 0.402], ["Si", 0.5, 0.8333, 0.402], ["Si", 0.5, 0.3333, 0.402], ["Si", 0.6667, 0.6667, 0.402], ["Si", 0.8333, 0.0, 0.402], ["Si", 0.6667, 0.1667, 0.402], ["Si", 0.8333, 0.5, 0.402], ["Si", 0.0, 0.8333, 0.402], ["Si", 0.0, 0.3333, 0.402], ["C", 1.0, 0.5, 0.3894], ["C", 0.1667, 0.8333, 0.3894], ["C", 0.0, 0.0, 0.3894], ["C", 0.1667, 0.3333, 0.3894], ["C", 0.3333, 0.6667, 0.3894], ["C", 0.3333, 0.1667, 0.3894], ["C", 0.5, 0.5, 0.3894], ["C", 0.6667, 0.8333, 0.3894], ["C", 0.5, 1.0, 0.3894], ["C", 0.6667, 0.3333, 0.3894], ["C", 0.8333, 0.6667, 0.3894], ["C", 0.8333, 0.1667, 0.3894], ["Si", 1.0, 0.5, 0.351], ["Si", 0.1667, 0.8333, 0.351], ["Si", 0.0, 0.0, 0.351], ["Si", 0.1667, 0.3333, 0.351], ["Si", 0.3333, 0.6667, 0.351], ["Si", 0.3333, 0.1667, 0.351], ["Si", 0.5, 0.5, 0.351], ["Si", 0.6667, 0.8333, 0.351], ["Si", 0.5, 1.0, 0.351], ["Si", 0.6667, 0.3333, 0.351], ["Si", 0.8333, 0.6667, 0.351], ["Si", 0.8333, 0.1667, 0.351], ["C", 0.1667, 0.6667, 0.3383], ["C", 0.3333, 0.0, 0.3383], ["C", 0.1667, 0.1667, 0.3383], ["C", 0.3333, 0.5, 0.3383], ["C", 0.5, 0.8333, 0.3383], ["C", 0.5, 0.3333, 0.3383], ["C", 0.6667, 0.6667, 0.3383], ["C", 0.8333, 0.0, 0.3383], ["C", 0.6667, 0.1667, 0.3383], ["C", 0.8333, 0.5, 0.3383], ["C", 0.0, 0.8333, 0.3383], ["C", 0.0, 0.3333, 0.3383], ["H", 0.1667, 0.6667, 0.3166], ["H", 0.3333, 0.0, 0.3166], ["H", 0.1667, 0.1667, 0.3166], ["H", 0.3333, 0.5, 0.3166], ["H", 0.5, 0.8333, 0.3166], ["H", 0.5, 0.3333, 0.3166], ["H", 0.6667, 0.6667, 0.3166], ["H", 0.8333, 0.0, 0.3166], ["H", 0.6667, 0.1667, 0.3166], ["H", 0.8333, 0.5, 0.3166], ["H", 0.0, 0.8333, 0.3166], ["H", 0.0, 0.3333, 0.3166], ["Si", 0.0023, 0.498, 0.0001], ["Si", 0.1754, 0.8267, 0.9989], ["Si", 0.999, 0.0034, 0.9992], ["Si", 0.1684, 0.3364, 0.9981], ["Si", 0.341, 0.669, 0.0007], ["Si", 0.3267, 0.1592, 0.9995], ["Si", 0.4984, 0.4947, 0.9974], ["Si", 0.6694, 0.8364, 0.9993], ["Si", 0.5004, 0.0007, 0.0046], ["Si", 0.662, 0.3297, 0.9982], ["Si", 0.8363, 0.6687, 0.9964], ["Si", 0.8288, 0.1647, 0.9997], ["C", 0.1697, 0.6626, 0.0135], ["C", 0.332, 0.9974, 0.0136], ["C", 0.1661, 0.1683, 0.0123], ["C", 0.3359, 0.4992, 0.0121], ["C", 0.5041, 0.8351, 0.014], ["C", 0.4967, 0.3289, 0.0118], ["C", 0.6672, 0.6653, 0.0106], ["C", 0.8328, 0.0005, 0.0131], ["C", 0.667, 0.1695, 0.0134], ["C", 0.8318, 0.4992, 0.0108], ["C", 0.0045, 0.8338, 0.0104], ["C", 0.999, 0.3302, 0.0123], ["Si", 0.167, 0.6658, 0.0511], ["Si", 0.3328, 0.9996, 0.0515], ["Si", 0.1665, 0.1674, 0.0505], ["Si", 0.3337, 0.4993, 0.0504], ["Si", 0.5008, 0.8337, 0.0517], ["Si", 0.4995, 0.3329, 0.0503], ["Si", 0.6669, 0.6662, 0.0498], ["Si", 0.8334, 0.0001, 0.0509], ["Si", 0.6669, 0.1676, 0.0514], ["Si", 0.8326, 0.5001, 0.05], ["Si", 0.0005, 0.833, 0.0498], ["Si", 0.0001, 0.3326, 0.0506], ["C", 0.1667, 0.5, 0.0636], ["C", 0.3333, 0.8333, 0.0636], ["C", 0.1667, 1.0, 0.0636], ["C", 0.3333, 0.3333, 0.0636], ["C", 0.5, 0.6667, 0.0636], ["C", 0.5, 0.1667, 0.0636], ["C", 0.6667, 0.5, 0.0636], ["C", 0.8333, 0.8333, 0.0636], ["C", 0.6667, 1.0, 0.0636], ["C", 0.8333, 0.3333, 0.0636], ["C", 0.0, 0.6667, 0.0636], ["C", 0.0, 0.1667, 0.0636], ["Si", 0.1667, 0.5, 0.102], ["Si", 0.3333, 0.8333, 0.102], ["Si", 0.1667, 1.0, 0.102], ["Si", 0.3333, 0.3333, 0.102], ["Si", 0.5, 0.6667, 0.102], ["Si", 0.5, 0.1667, 0.102], ["Si", 0.6667, 0.5, 0.102], ["Si", 0.8333, 0.8333, 0.102], ["Si", 0.6667, 1.0, 0.102], ["Si", 0.8333, 0.3333, 0.102], ["Si", 0.0, 0.6667, 0.102], ["Si", 0.0, 0.1667, 0.102], ["C", 0.1667, 0.6667, 0.1148], ["C", 0.3333, 0.0, 0.1148], ["C", 0.1667, 0.1667, 0.1148], ["C", 0.3333, 0.5, 0.1148], ["C", 0.5, 0.8333, 0.1148], ["C", 0.5, 0.3333, 0.1148], ["C", 0.6667, 0.6667, 0.1148], ["C", 0.8333, 0.0, 0.1148], ["C", 0.6667, 0.1667, 0.1148], ["C", 0.8333, 0.5, 0.1148], ["C", 0.0, 0.8333, 0.1148], ["C", 0.0, 0.3333, 0.1148], ["Si", 0.1667, 0.6667, 0.153], ["Si", 0.3333, 0.0, 0.153], ["Si", 0.1667, 0.1667, 0.153], ["Si", 0.3333, 0.5, 0.153], ["Si", 0.5, 0.8333, 0.153], ["Si", 0.5, 0.3333, 0.153], ["Si", 0.6667, 0.6667, 0.153], ["Si", 0.8333, 0.0, 0.153], ["Si", 0.6667, 0.1667, 0.153], ["Si", 0.8333, 0.5, 0.153], ["Si", 0.0, 0.8333, 0.153], ["Si", 0.0, 0.3333, 0.153], ["C", 1.0, 0.5, 0.1656], ["C", 0.1667, 0.8333, 0.1656], ["C", 0.0, 0.0, 0.1656], ["C", 0.1667, 0.3333, 0.1656], ["C", 0.3333, 0.6667, 0.1656], ["C", 0.3333, 0.1667, 0.1656], ["C", 0.5, 0.5, 0.1656], ["C", 0.6667, 0.8333, 0.1656], ["C", 0.5, 1.0, 0.1656], ["C", 0.6667, 0.3333, 0.1656], ["C", 0.8333, 0.6667, 0.1656], ["C", 0.8333, 0.1667, 0.1656], ["Si", 1.0, 0.5, 0.204], ["Si", 0.1667, 0.8333, 0.204], ["Si", 0.0, 0.0, 0.204], ["Si", 0.1667, 0.3333, 0.204], ["Si", 0.3333, 0.6667, 0.204], ["Si", 0.3333, 0.1667, 0.204], ["Si", 0.5, 0.5, 0.204], ["Si", 0.6667, 0.8333, 0.204], ["Si", 0.5, 1.0, 0.204], ["Si", 0.6667, 0.3333, 0.204], ["Si", 0.8333, 0.6667, 0.204], ["Si", 0.8333, 0.1667, 0.204], ["C", 0.1667, 0.6667, 0.2168], ["C", 0.3333, 0.0, 0.2168], ["C", 0.1667, 0.1667, 0.2168], ["C", 0.3333, 0.5, 0.2168], ["C", 0.5, 0.8333, 0.2168], ["C", 0.5, 0.3333, 0.2168], ["C", 0.6667, 0.6667, 0.2168], ["C", 0.8333, 0.0, 0.2168], ["C", 0.6667, 0.1667, 0.2168], ["C", 0.8333, 0.5, 0.2168], ["C", 0.0, 0.8333, 0.2168], ["C", 0.0, 0.3333, 0.2168], ["H", 0.1667, 0.6667, 0.2384], ["H", 0.3333, 0.0, 0.2384], ["H", 0.1667, 0.1667, 0.2384], ["H", 0.3333, 0.5, 0.2384], ["H", 0.5, 0.8333, 0.2384], ["H", 0.5, 0.3333, 0.2384], ["H", 0.6667, 0.6667, 0.2384], ["H", 0.8333, 0.0, 0.2384], ["H", 0.6667, 0.1667, 0.2384], ["H", 0.8333, 0.5, 0.2384], ["H", 0.0, 0.8333, 0.2384], ["H", 0.0, 0.3333, 0.2384], ["Sr", 0.6854, 0.0434, 0.684], ["O", 0.8464, 0.286, 0.7494], ["O", 0.2835, 0.9291, 0.7873], ["La", 0.5481, 0.9509, 0.9421], ["Sr", 0.2618, 0.4436, 0.737], ["La", 0.314, 0.8961, 0.6257], ["Sr", 0.6916, 0.1985, 0.886], ["O", 0.1626, 0.8254, 0.5888], ["O", 0.9801, 0.3661, 0.9077], ["O", 0.408, 0.4231, 0.647], ["O", 0.7672, 0.349, 0.8463], ["O", 0.9959, 0.7235, 0.8515], ["O", 0.2894, 0.0849, 0.8422], ["O", 0.6599, 0.9525, 0.8501], ["O", 0.4375, 0.1613, 0.6314], ["O", 0.9967, 0.0758, 0.8358], ["Sr", 0.663, 0.162, 0.6208], ["La", 0.1865, 0.379, 0.6686], ["Sr", 0.9817, 0.5485, 0.7448], ["O", 0.3719, 0.6899, 0.9684], ["O", 0.1059, 0.5358, 0.7037], ["La", 0.2026, 0.5959, 0.9365], ["O", 0.8419, 0.6754, 0.9628], ["La", 0.4083, 0.208, 0.6743], ["O", 0.3046, 0.7875, 0.8484], ["La", 0.3039, 0.5164, 0.8071], ["Sr", 0.273, 0.2323, 0.6105], ["O", 0.9045, 0.304, 0.6475], ["La", 0.6189, 0.24, 0.7402], ["O", 0.257, 0.9458, 0.6737], ["Sr", 0.8638, 0.4488, 0.6803], ["O", 0.7646, 0.5883, 0.6609], ["O", 0.1001, 0.7053, 0.9082], ["O", 0.6051, 0.2824, 0.7867], ["La", 0.7318, 0.8767, 0.8094], ["O", 0.2174, 0.6141, 0.7688], ["Sr", 0.6556, 0.5331, 0.7816], ["O", 0.8167, 0.9263, 0.702], ["O", 0.6377, 0.6337, 0.828], ["Sr", 0.8497, 0.4858, 0.9349], ["O", 0.8932, 0.5607, 0.7898], ["O", 0.1683, 0.3472, 0.965], ["La", 0.8358, 0.3254, 0.8034], ["O", 0.0896, 0.0547, 0.9], ["Sr", 0.6641, 0.6521, 0.7001], ["La", 0.1469, 0.0786, 0.7997], ["La", 0.6583, 0.5012, 0.6211], ["O", 0.2346, 0.6267, 0.6465], ["O", 0.5469, 0.9796, 0.7258], ["La", 0.745, 0.5613, 0.8602], ["O", 0.0132, 0.4997, 0.9674], ["O", 0.3091, 0.1315, 0.9669], ["O", 0.4874, 0.9978, 0.5887], ["O", 0.826, 0.6521, 0.5894], ["La", 0.9765, 0.1845, 0.9367], ["O", 0.6493, 0.4125, 0.9027], ["O", 0.7172, 0.4925, 0.732], ["O", 0.9913, 0.0161, 0.9666], ["O", 0.6729, 0.8361, 0.5908], ["Sr", 0.8163, 0.0393, 0.7459], ["O", 0.2981, 0.4887, 0.8565], ["Sr", 0.0695, 0.5145, 0.8677], ["O", 0.417, 0.6169, 0.7027], ["Sr", 0.0582, 0.4738, 0.6106], ["La", 0.8596, 0.965, 0.8768], ["O", 0.677, 0.3417, 0.5889], ["O", 0.6245, 0.24, 0.6892], ["Sr", 0.0567, 0.9992, 0.6877], ["La", 0.1096, 0.7152, 0.8106], ["Sr", 0.8878, 0.0323, 0.6189], ["O", 0.7062, 0.7278, 0.8861], ["O", 0.3095, 0.6626, 0.5885], ["La", 0.2177, 0.8988, 0.8774], ["La", 0.4609, 0.2731, 0.9345], ["O", 0.1577, 0.3449, 0.5878], ["Sr", 0.6379, 0.6759, 0.9351], ["O", 0.4385, 0.7393, 0.9136], ["O", 0.4511, 0.0676, 0.9107], ["Sr", 0.4682, 0.6772, 0.6226], ["Sr", 0.0798, 0.8944, 0.941], ["O", 0.486, 0.4889, 0.5887], ["O", 0.227, 0.2526, 0.7028], ["O", 0.6459, 0.0118, 0.7873], ["Sr", 0.4825, 0.0675, 0.8193], ["O", 0.8043, 0.1575, 0.9671], ["O", 0.0747, 0.4803, 0.8191], ["Sr", 0.2137, 0.2341, 0.864], ["O", 0.5247, 0.9082, 0.6482], ["O", 0.668, 0.8506, 0.9667], ["La", 0.433, 0.8394, 0.7632], ["O", 0.9268, 0.9538, 0.7786], ["O", 0.0398, 0.0227, 0.5879], ["La", 0.4796, 0.7251, 0.8688], ["O", 0.7504, 0.0327, 0.9111], ["O", 0.8439, 0.1841, 0.5885], ["O", 0.6478, 0.3138, 0.9648], ["O", 0.2042, 0.8173, 0.9669], ["O", 0.4946, 0.4779, 0.9643], ["La", 0.3128, 0.7454, 0.6881], ["O", 0.1025, 0.1499, 0.6487], ["O", 0.252, 0.3157, 0.7836], ["O", 0.5241, 0.6908, 0.779]]}, "structure_after_r2scan": {"lattice_angstrom": [[9.228, 5.328, 0.0], [-9.228, 5.328, 0.0], [0.0, 0.0, 49.375]], "sites_fractional": [["Si", 0.9973, 0.4999, 0.5455], ["Si", 0.1597, 0.8296, 0.5571], ["Si", 0.0049, 0.0012, 0.5563], ["Si", 0.1661, 0.3432, 0.5559], ["Si", 0.3329, 0.6684, 0.5561], ["Si", 0.3335, 0.1663, 0.5472], ["Si", 0.4959, 0.5007, 0.556], ["Si", 0.665, 0.8307, 0.5577], ["Si", 0.4997, 1.0, 0.5566], ["Si", 0.6699, 0.3317, 0.5559], ["Si", 0.8317, 0.6678, 0.5571], ["Si", 0.831, 0.1634, 0.5565], ["C", 0.1658, 0.6678, 0.5419], ["C", 0.3297, 0.9964, 0.5429], ["C", 0.1682, 0.1728, 0.5426], ["C", 0.3329, 0.5028, 0.5422], ["C", 0.4999, 0.8344, 0.5433], ["C", 0.5023, 0.3345, 0.5429], ["C", 0.6647, 0.6649, 0.5432], ["C", 0.8346, 0.9988, 0.5437], ["C", 0.6659, 0.1654, 0.5428], ["C", 0.8307, 0.5011, 0.5419], ["C", 0.9983, 0.8325, 0.543], ["C", 0.9965, 0.3315, 0.5417], ["Si", 0.1672, 0.6677, 0.5033], ["Si", 0.3324, 0.9985, 0.5038], ["Si", 0.1666, 0.168, 0.5036], ["Si", 0.3341, 0.5013, 0.5044], ["Si", 0.5011, 0.8335, 0.505], ["Si", 0.501, 0.334, 0.5037], ["Si", 0.6663, 0.6674, 0.505], ["Si", 0.8324, 0.9985, 0.5052], ["Si", 0.6664, 0.1655, 0.5047], ["Si", 0.8321, 0.5003, 0.5033], ["Si", 0.9987, 0.8329, 0.5048], ["Si", 0.9993, 0.3321, 0.5032], ["C", 0.1667, 0.5, 0.4914], ["C", 0.3333, 0.8333, 0.4914], ["C", 0.1667, 1.0, 0.4914], ["C", 0.3333, 0.3333, 0.4914], ["C", 0.5, 0.6667, 0.4914], ["C", 0.5, 0.1667, 0.4914], ["C", 0.6667, 0.5, 0.4914], ["C", 0.8333, 0.8333, 0.4914], ["C", 0.6667, 1.0, 0.4914], ["C", 0.8333, 0.3333, 0.4914], ["C", 0.0, 0.6667, 0.4914], ["C", 0.0, 0.1667, 0.4914], ["Si", 0.1667, 0.5, 0.453], ["Si", 0.3333, 0.8333, 0.453], ["Si", 0.1667, 1.0, 0.453], ["Si", 0.3333, 0.3333, 0.453], ["Si", 0.5, 0.6667, 0.453], ["Si", 0.5, 0.1667, 0.453], ["Si", 0.6667, 0.5, 0.453], ["Si", 0.8333, 0.8333, 0.453], ["Si", 0.6667, 1.0, 0.453], ["Si", 0.8333, 0.3333, 0.453], ["Si", 0.0, 0.6667, 0.453], ["Si", 0.0, 0.1667, 0.453], ["C", 0.1667, 0.6667, 0.4403], ["C", 0.3333, 0.0, 0.4403], ["C", 0.1667, 0.1667, 0.4403], ["C", 0.3333, 0.5, 0.4403], ["C", 0.5, 0.8333, 0.4403], ["C", 0.5, 0.3333, 0.4403], ["C", 0.6667, 0.6667, 0.4403], ["C", 0.8333, 0.0, 0.4403], ["C", 0.6667, 0.1667, 0.4403], ["C", 0.8333, 0.5, 0.4403], ["C", 0.0, 0.8333, 0.4403], ["C", 0.0, 0.3333, 0.4403], ["Si", 0.1667, 0.6667, 0.402], ["Si", 0.3333, 0.0, 0.402], ["Si", 0.1667, 0.1667, 0.402], ["Si", 0.3333, 0.5, 0.402], ["Si", 0.5, 0.8333, 0.402], ["Si", 0.5, 0.3333, 0.402], ["Si", 0.6667, 0.6667, 0.402], ["Si", 0.8333, 0.0, 0.402], ["Si", 0.6667, 0.1667, 0.402], ["Si", 0.8333, 0.5, 0.402], ["Si", 0.0, 0.8333, 0.402], ["Si", 0.0, 0.3333, 0.402], ["C", 1.0, 0.5, 0.3894], ["C", 0.1667, 0.8333, 0.3894], ["C", 0.0, 0.0, 0.3894], ["C", 0.1667, 0.3333, 0.3894], ["C", 0.3333, 0.6667, 0.3894], ["C", 0.3333, 0.1667, 0.3894], ["C", 0.5, 0.5, 0.3894], ["C", 0.6667, 0.8333, 0.3894], ["C", 0.5, 1.0, 0.3894], ["C", 0.6667, 0.3333, 0.3894], ["C", 0.8333, 0.6667, 0.3894], ["C", 0.8333, 0.1667, 0.3894], ["Si", 1.0, 0.5, 0.351], ["Si", 0.1667, 0.8333, 0.351], ["Si", 0.0, 0.0, 0.351], ["Si", 0.1667, 0.3333, 0.351], ["Si", 0.3333, 0.6667, 0.351], ["Si", 0.3333, 0.1667, 0.351], ["Si", 0.5, 0.5, 0.351], ["Si", 0.6667, 0.8333, 0.351], ["Si", 0.5, 1.0, 0.351], ["Si", 0.6667, 0.3333, 0.351], ["Si", 0.8333, 0.6667, 0.351], ["Si", 0.8333, 0.1667, 0.351], ["C", 0.1667, 0.6667, 0.3383], ["C", 0.3333, 0.0, 0.3383], ["C", 0.1667, 0.1667, 0.3383], ["C", 0.3333, 0.5, 0.3383], ["C", 0.5, 0.8333, 0.3383], ["C", 0.5, 0.3333, 0.3383], ["C", 0.6667, 0.6667, 0.3383], ["C", 0.8333, 0.0, 0.3383], ["C", 0.6667, 0.1667, 0.3383], ["C", 0.8333, 0.5, 0.3383], ["C", 0.0, 0.8333, 0.3383], ["C", 0.0, 0.3333, 0.3383], ["H", 0.1667, 0.6667, 0.3166], ["H", 0.3333, 0.0, 0.3166], ["H", 0.1667, 0.1667, 0.3166], ["H", 0.3333, 0.5, 0.3166], ["H", 0.5, 0.8333, 0.3166], ["H", 0.5, 0.3333, 0.3166], ["H", 0.6667, 0.6667, 0.3166], ["H", 0.8333, 0.0, 0.3166], ["H", 0.6667, 0.1667, 0.3166], ["H", 0.8333, 0.5, 0.3166], ["H", 0.0, 0.8333, 0.3166], ["H", 0.0, 0.3333, 0.3166], ["Si", 0.002, 0.4974, 1.0], ["Si", 0.1725, 0.826, 0.9991], ["Si", 0.9995, 0.0042, 0.9993], ["Si", 0.1698, 0.3372, 0.9986], ["Si", 0.3388, 0.6679, 0.0009], ["Si", 0.328, 0.1613, 0.9998], ["Si", 0.4991, 0.496, 0.9978], ["Si", 0.6706, 0.8367, 0.9996], ["Si", 0.4994, 0.0003, 0.0094], ["Si", 0.6621, 0.3304, 0.9982], ["Si", 0.8366, 0.6696, 0.9968], ["Si", 0.8305, 0.164, 0.9999], ["C", 0.1686, 0.6626, 0.0135], ["C", 0.3312, 0.9973, 0.0136], ["C", 0.1669, 0.1685, 0.0124], ["C", 0.3367, 0.5003, 0.0124], ["C", 0.5036, 0.8353, 0.014], ["C", 0.4976, 0.3296, 0.0119], ["C", 0.6675, 0.6661, 0.0109], ["C", 0.8333, 0.0003, 0.0133], ["C", 0.6666, 0.1686, 0.0132], ["C", 0.8321, 0.4991, 0.0108], ["C", 0.0044, 0.8348, 0.0107], ["C", 0.9991, 0.3302, 0.0124], ["Si", 0.1662, 0.6652, 0.051], ["Si", 0.3318, 0.9995, 0.052], ["Si", 0.1667, 0.1678, 0.0505], ["Si", 0.3334, 0.4992, 0.0505], ["Si", 0.5007, 0.8329, 0.0522], ["Si", 0.4995, 0.3334, 0.0502], ["Si", 0.6673, 0.6664, 0.0498], ["Si", 0.834, 0.0, 0.0509], ["Si", 0.6675, 0.1682, 0.0519], ["Si", 0.8325, 0.5003, 0.0498], ["Si", 0.0004, 0.8329, 0.0497], ["Si", 0.0004, 0.3324, 0.0505], ["C", 0.1667, 0.5, 0.0636], ["C", 0.3333, 0.8333, 0.0636], ["C", 0.1667, 1.0, 0.0636], ["C", 0.3333, 0.3333, 0.0636], ["C", 0.5, 0.6667, 0.0636], ["C", 0.5, 0.1667, 0.0636], ["C", 0.6667, 0.5, 0.0636], ["C", 0.8333, 0.8333, 0.0636], ["C", 0.6667, 1.0, 0.0636], ["C", 0.8333, 0.3333, 0.0636], ["C", 0.0, 0.6667, 0.0636], ["C", 0.0, 0.1667, 0.0636], ["Si", 0.1667, 0.5, 0.102], ["Si", 0.3333, 0.8333, 0.102], ["Si", 0.1667, 1.0, 0.102], ["Si", 0.3333, 0.3333, 0.102], ["Si", 0.5, 0.6667, 0.102], ["Si", 0.5, 0.1667, 0.102], ["Si", 0.6667, 0.5, 0.102], ["Si", 0.8333, 0.8333, 0.102], ["Si", 0.6667, 1.0, 0.102], ["Si", 0.8333, 0.3333, 0.102], ["Si", 0.0, 0.6667, 0.102], ["Si", 0.0, 0.1667, 0.102], ["C", 0.1667, 0.6667, 0.1148], ["C", 0.3333, 0.0, 0.1148], ["C", 0.1667, 0.1667, 0.1148], ["C", 0.3333, 0.5, 0.1148], ["C", 0.5, 0.8333, 0.1148], ["C", 0.5, 0.3333, 0.1148], ["C", 0.6667, 0.6667, 0.1148], ["C", 0.8333, 0.0, 0.1148], ["C", 0.6667, 0.1667, 0.1148], ["C", 0.8333, 0.5, 0.1148], ["C", 0.0, 0.8333, 0.1148], ["C", 0.0, 0.3333, 0.1148], ["Si", 0.1667, 0.6667, 0.153], ["Si", 0.3333, 0.0, 0.153], ["Si", 0.1667, 0.1667, 0.153], ["Si", 0.3333, 0.5, 0.153], ["Si", 0.5, 0.8333, 0.153], ["Si", 0.5, 0.3333, 0.153], ["Si", 0.6667, 0.6667, 0.153], ["Si", 0.8333, 0.0, 0.153], ["Si", 0.6667, 0.1667, 0.153], ["Si", 0.8333, 0.5, 0.153], ["Si", 0.0, 0.8333, 0.153], ["Si", 0.0, 0.3333, 0.153], ["C", 1.0, 0.5, 0.1656], ["C", 0.1667, 0.8333, 0.1656], ["C", 0.0, 0.0, 0.1656], ["C", 0.1667, 0.3333, 0.1656], ["C", 0.3333, 0.6667, 0.1656], ["C", 0.3333, 0.1667, 0.1656], ["C", 0.5, 0.5, 0.1656], ["C", 0.6667, 0.8333, 0.1656], ["C", 0.5, 1.0, 0.1656], ["C", 0.6667, 0.3333, 0.1656], ["C", 0.8333, 0.6667, 0.1656], ["C", 0.8333, 0.1667, 0.1656], ["Si", 1.0, 0.5, 0.204], ["Si", 0.1667, 0.8333, 0.204], ["Si", 0.0, 0.0, 0.204], ["Si", 0.1667, 0.3333, 0.204], ["Si", 0.3333, 0.6667, 0.204], ["Si", 0.3333, 0.1667, 0.204], ["Si", 0.5, 0.5, 0.204], ["Si", 0.6667, 0.8333, 0.204], ["Si", 0.5, 1.0, 0.204], ["Si", 0.6667, 0.3333, 0.204], ["Si", 0.8333, 0.6667, 0.204], ["Si", 0.8333, 0.1667, 0.204], ["C", 0.1667, 0.6667, 0.2168], ["C", 0.3333, 0.0, 0.2168], ["C", 0.1667, 0.1667, 0.2168], ["C", 0.3333, 0.5, 0.2168], ["C", 0.5, 0.8333, 0.2168], ["C", 0.5, 0.3333, 0.2168], ["C", 0.6667, 0.6667, 0.2168], ["C", 0.8333, 0.0, 0.2168], ["C", 0.6667, 0.1667, 0.2168], ["C", 0.8333, 0.5, 0.2168], ["C", 0.0, 0.8333, 0.2168], ["C", 0.0, 0.3333, 0.2168], ["H", 0.1667, 0.6667, 0.2384], ["H", 0.3333, 0.0, 0.2384], ["H", 0.1667, 0.1667, 0.2384], ["H", 0.3333, 0.5, 0.2384], ["H", 0.5, 0.8333, 0.2384], ["H", 0.5, 0.3333, 0.2384], ["H", 0.6667, 0.6667, 0.2384], ["H", 0.8333, 0.0, 0.2384], ["H", 0.6667, 0.1667, 0.2384], ["H", 0.8333, 0.5, 0.2384], ["H", 0.0, 0.8333, 0.2384], ["H", 0.0, 0.3333, 0.2384], ["Sr", 0.6797, 0.0562, 0.685], ["O", 0.8626, 0.3128, 0.7506], ["O", 0.3004, 0.9407, 0.7859], ["La", 0.5621, 0.9628, 0.9409], ["Sr", 0.2457, 0.4538, 0.7369], ["La", 0.3227, 0.9143, 0.6258], ["Sr", 0.697, 0.2122, 0.8856], ["O", 0.1593, 0.8164, 0.5894], ["O", 0.9895, 0.3828, 0.9086], ["O", 0.3751, 0.4235, 0.6477], ["O", 0.7961, 0.3764, 0.8482], ["O", 0.0139, 0.7436, 0.8516], ["O", 0.3011, 0.0949, 0.8417], ["O", 0.672, 0.9714, 0.8505], ["O", 0.4459, 0.1863, 0.6312], ["O", 0.013, 0.0927, 0.8363], ["Sr", 0.6733, 0.1745, 0.621], ["La", 0.1457, 0.3732, 0.6664], ["Sr", 0.9895, 0.5725, 0.7458], ["O", 0.3716, 0.6921, 0.9689], ["O", 0.1029, 0.546, 0.7028], ["La", 0.2058, 0.6113, 0.9368], ["O", 0.8428, 0.6776, 0.9635], ["La", 0.4065, 0.23, 0.6743], ["O", 0.3191, 0.7972, 0.8479], ["La", 0.3149, 0.5294, 0.8075], ["Sr", 0.2552, 0.2351, 0.6116], ["O", 0.9087, 0.3482, 0.6473], ["La", 0.6299, 0.2582, 0.742], ["O", 0.2572, 0.9612, 0.6736], ["Sr", 0.8491, 0.4751, 0.682], ["O", 0.7364, 0.6018, 0.6601], ["O", 0.107, 0.7203, 0.9082], ["O", 0.617, 0.3031, 0.7877], ["La", 0.743, 0.8964, 0.81], ["O", 0.2247, 0.6279, 0.7692], ["Sr", 0.6692, 0.5539, 0.7831], ["O", 0.8151, 0.9423, 0.703], ["O", 0.6502, 0.6541, 0.8301], ["Sr", 0.8503, 0.4907, 0.9354], ["O", 0.9044, 0.5807, 0.7908], ["O", 0.1737, 0.35, 0.9657], ["La", 0.8509, 0.3463, 0.8043], ["O", 0.0996, 0.0853, 0.9021], ["Sr", 0.6605, 0.6776, 0.7031], ["La", 0.1573, 0.093, 0.7999], ["La", 0.6517, 0.4971, 0.62], ["O", 0.2339, 0.6455, 0.6458], ["O", 0.5761, 0.0218, 0.728], ["La", 0.765, 0.5836, 0.8611], ["O", 0.0134, 0.4987, 0.9673], ["O", 0.3131, 0.1321, 0.9673], ["O", 0.4911, 0.006, 0.589], ["O", 0.8284, 0.6524, 0.5895], ["La", 0.9863, 0.1986, 0.9372], ["O", 0.6517, 0.4241, 0.903], ["O", 0.7384, 0.522, 0.7309], ["O", 0.9922, 0.0188, 0.9667], ["O", 0.6626, 0.8227, 0.5903], ["Sr", 0.8326, 0.0671, 0.7469], ["O", 0.3109, 0.5006, 0.8566], ["Sr", 0.0784, 0.526, 0.8678], ["O", 0.4286, 0.6754, 0.7132], ["Sr", 0.0632, 0.5115, 0.6091], ["La", 0.873, 0.9859, 0.877], ["O", 0.6846, 0.3452, 0.5883], ["O", 0.6196, 0.2583, 0.6894], ["Sr", 0.0511, 0.01, 0.6876], ["La", 0.128, 0.7331, 0.8105], ["Sr", 0.8659, 0.9974, 0.6176], ["O", 0.7269, 0.7491, 0.8877], ["O", 0.3134, 0.666, 0.5882], ["La", 0.2356, 0.9102, 0.8769], ["La", 0.4613, 0.2788, 0.935], ["O", 0.1524, 0.3548, 0.588], ["Sr", 0.6432, 0.6792, 0.9355], ["O", 0.4481, 0.7492, 0.9135], ["O", 0.4556, 0.0748, 0.9107], ["Sr", 0.46, 0.6739, 0.6234], ["Sr", 0.0852, 0.9048, 0.9402], ["O", 0.4807, 0.4841, 0.5887], ["O", 0.2085, 0.265, 0.7015], ["O", 0.6596, 0.0272, 0.7867], ["Sr", 0.4937, 0.0756, 0.8177], ["O", 0.8044, 0.1565, 0.9674], ["O", 0.0884, 0.4963, 0.8193], ["Sr", 0.2321, 0.2485, 0.8648], ["O", 0.5264, 0.9184, 0.6477], ["O", 0.6657, 0.8508, 0.967], ["La", 0.4477, 0.8429, 0.7605], ["O", 0.9368, 0.9712, 0.7789], ["O", 0.0395, 0.0199, 0.5881], ["La", 0.495, 0.7359, 0.8687], ["O", 0.7571, 0.0496, 0.9113], ["O", 0.8383, 0.1695, 0.5889], ["O", 0.6481, 0.3119, 0.9649], ["O", 0.2, 0.8185, 0.9671], ["O", 0.4984, 0.4802, 0.9648], ["La", 0.3028, 0.7547, 0.6878], ["O", 0.0697, 0.1436, 0.648], ["O", 0.2566, 0.3288, 0.7832], ["O", 0.5359, 0.7076, 0.7813]]}, "definitions": "The barrier for holes is the channel's valence edge less the insulator's, and that for electrons is the insulator's conduction edge less the channel's. By our own rule, the glass's valence edge passes over one filled level for every 20 anions, which in oxides usually puts it 0.2 to 0.7 eV under the highest, and with nitrogen can put it further. Its conduction edge passes over up to as many empty levels that are spread over fewer than ten atoms.", "run_times": ["r²SCAN and HSE06 on the channel's crystal (8 atoms): 8 s on 16 vCPUs (Intel Xeon).", "melt, quench and vibrations of the glass with PET-MAD, 6 runs (99 atoms): 923 to 1,396 s each on 4 vCPUs (AMD EPYC, Intel Xeon).", "r²SCAN relaxation of the glass in the DFT code, 6 runs (99 atoms): 155 to 805 s each on 16 vCPUs (AMD EPYC, Intel Xeon).", "levels of the glass in the DFT code, once with HSE06 and twice with dielectric-dependent PBE0, 6 runs (99 atoms): 366 to 593 s each on 16 vCPUs (AMD EPYC).", "melt and quench of the insulator on the channel with PET-MAD, 10 runs (270 atoms): 919 to 2,736 s each on 16 vCPUs (AMD EPYC, Intel Xeon).", "r²SCAN relaxation of the stack in the DFT code, 10 runs (366 atoms): 304 to 736 s each on 16 vCPUs (AMD EPYC, Intel Xeon)."]}